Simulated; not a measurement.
{"formula": "Ag2ZnAl", "space_group": "Pmm2", "property": "relaxed structure and formation energy", "method": {"name": "r²SCAN", "program": "dft", "known_error": "On alloys and other crystals with few anions or none in our tests, it missed measured formation enthalpies by 0.05 eV per atom and volumes by 1.5% on average. Its competing phases and elements may have used one too. Put on one zero, their energies agreed within 0.13 meV per atom in nine of ten, but about one magnetic run in fifty ended in another state."}, "notes": ["A learned potential took the relaxation's first steps, and DFT finished it. No distortion of lower symmetry was looked for, except any that an order of spins or orbitals brings, so the crystal may be unstable against one.", "The hull is built from a list of measured and predicted phases of these elements, in the same method. Most of those were relaxed by a learned potential and then loosely by DFT, which in a few left the potential's cell as it was.", "In our tests the cohesive energies of 22 transition metals missed by 0.4 eV per atom on average, and a compound carries its elements' errors in proportion.", "The states at the Fermi level are averaged over about 0.1 eV.", "A label such as Ag1 counts that element's sites, in the structure's order.", "The formation energy is relative to fcc Ag, hcp Zn and fcc Al."], "caution": "Some of these results are doubtful; see the notes after them.", "values": {"formation_energy_eV_per_atom": -0.024, "energy_above_hull_meV_per_atom": 27, "cohesive_energy_eV_per_atom": 2.72, "band_gap_eV": 0.0, "states_at_fermi_level_per_eV_per_atom": 0.26, "unenhanced_sommerfeld_coefficient_mJ_per_K2_per_mol_of_atoms": 0.62, "density_g_per_cm3": 7.97, "volume_Å3_per_atom": 16.04, "magnetic_order": "none", "dimensions_of_bonding": 3, "is_polar": true, "nearest_neighbours_Å": {"Ag–Zn": 2.72, "Ag–Al": 2.73}, "neighbours": {"Ag1": "4 Al at 2.73 Å, 2 Zn at 2.76 and 2.87 Å and 6 Ag (4 at 2.88 and 2 at 3.10 Å) [cuboctahedron]", "Ag2": "4 Zn at 2.72 Å, 2 Al at 2.73 and 2.89 Å and 6 Ag (4 at 2.88 and 2 at 3.10 Å) [cuboctahedron]", "Zn": "6 Ag (4 at 2.72, 1 at 2.76 and 1 at 2.87 Å), 4 Al at 2.81 Å and 2 Zn at 3.10 Å [cuboctahedron]", "Al": "6 Ag (5 at 2.73 and 1 at 2.89 Å), 4 Zn at 2.81 Å and 2 Al at 3.10 Å [cuboctahedron]"}, "lowest_mixture_of_other_formulas": [{"formula": "AgAl", "space_group": "Pmmn", "share_of_atoms": 0.375, "formation_energy_eV_per_atom": -0.043, "structure_is_from": "Alexandria"}, {"formula": "AgZn2", "space_group": "Fd-3m", "share_of_atoms": 0.375, "formation_energy_eV_per_atom": -0.048, "structure_is_by_analogy": true}, {"formula": "Ag3Al", "space_group": "R3", "share_of_atoms": 0.25, "formation_energy_eV_per_atom": -0.064, "structure_is_from": "the Materials Project"}], "energy_above_that_mixture_meV_per_atom": 27}, "structure": {"cell": {"a": 3.104, "b": 3.677, "c": 5.623}, "sites": [["Ag", "1a", 0, 0, 0], ["Ag", "1d", 0.5, 0.5, 0.2831], ["Zn", "1a", 0, 0, 0.5097], ["Al", "1d", 0.5, 0.5, 0.7694]], "relaxed_in": "r²SCAN", "before_relaxation": {"source": "a calculated one from the Alexandria database", "space_group": "Pmm2", "cell": {"a": 3.025, "b": 3.882, "c": 5.657}, "sites": [["Ag", "1a", 0, 0, 0], ["Ag", "1d", 0.5, 0.5, 0.2844], ["Zn", "1a", 0, 0, 0.5114], ["Al", "1d", 0.5, 0.5, 0.7724]]}}, "notes_on_the_results": {"notes": ["Learned potentials relaxed some other structures of this formula and put them higher, and DFT didn't calculate them, so one may still be lower.", "No lower state came from starting with parallel spins."]}, "run_times": {"relaxation_and_ground_state": ["The learned potential PET-MAD, first guess at the structure, which DFT may not use (4 atoms): 16 s on 4 vCPUs (Intel Xeon).", "r²SCAN single point, 4 runs (4 atoms): from 5 s (140 k-points, spin-polarised) to 18 s (504 k-points, spin-polarised, light settings) on 4 vCPUs, summing to 38 s.", "r²SCAN relaxation (4 atoms, 600 k-points, 12 steps): 35 s on 4 vCPUs (Intel Xeon Platinum 8259CL).", "r²SCAN relaxation (4 atoms, 3,276 k-points, 10 steps): 18 s on 16 vCPUs (AMD EPYC).", "r²SCAN single point with band energies (4 atoms, 700 k-points, bands at 534 k-points): 18 s on 4 vCPUs (Intel Xeon 6975P-C).", "Together these used 12 vCPU-minutes."]}}